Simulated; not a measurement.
{"formula": "Li2Mn5(PO4)4", "space_group": "P-1", "property": "relaxed structure and formation energy", "method": {"name": "r²SCAN+U (U = 1.7 eV on Mn)", "program": "dft", "known_error": "On oxides and halides with a U in our tests, it missed measured formation enthalpies by 0.03 eV per atom and volumes by 1% on average. Its competing phases and elements may have used any of our builds. Put on one zero, their energies agreed within 0.13 meV per atom in nine of ten, but about one magnetic run in fifty ended in another state."}, "notes": ["A learned potential took the relaxation's first steps, and DFT finished it. No distortion of lower symmetry was looked for, except any that an order of spins or orbitals brings, so the crystal may be unstable against one.", "The hull is built from a list of measured and predicted phases of these elements, in the same method. Most of those were relaxed by a learned potential and then loosely by DFT, which in a few left the potential's cell as it was.", "The energies of the metals with a U, and of O₂, F₂ and Cl₂, each have a shift that is fitted to measured formation enthalpies.", "A label such as Mn1 counts that element's sites, in the structure's order.", "The formation energy is relative to bcc Li, Mn's fitted energy, black P (measured enthalpies usually start from red P or else from white P, which lies higher) and O₂'s fitted energy.", "In our tests on oxides of divalent Mn or Ni, the gap in r²SCAN with a U was mostly too narrow, by up to 1.8 eV.", "r²SCAN+U can choose the wrong magnetic order, or give one to a crystal that really has none."], "caution": "Some of these results are doubtful; see the notes after them.", "structure": {"cell": {"a": 5.238, "b": 8.221, "c": 8.674, "alpha": 65.86, "beta": 87.15, "gamma": 74.95}, "sites": [["Li", "2i", 0.4374, 0.095, 0.7622], ["Mn", "1a", 0, 0, 0], ["Mn", "2i", 0.1054, 0.7636, 0.7891], ["Mn", "2i", 0.3646, 0.384, 0.345], ["P", "2i", 0.0992, 0.7831, 0.4112], ["P", "2i", 0.373, 0.3014, 0.9907], ["O", "2i", 0.1355, 0.9524, 0.2498], ["O", "2i", 0.1965, 0.1976, 0.5574], ["O", "2i", 0.2266, 0.3271, 0.1438], ["O", "2i", 0.2358, 0.6094, 0.3891], ["O", "2i", 0.2455, 0.7912, 0.5585], ["O", "2i", 0.2415, 0.1972, 0.9211], ["O", "2i", 0.3436, 0.8241, 0.9347], ["O", "2i", 0.3794, 0.4897, 0.8546]], "relaxed_in": "r²SCAN+U (U = 1.7 eV on Mn)", "before_relaxation": {"source": "a calculated one from the Alexandria database", "space_group": "P-1", "cell": {"a": 5.311, "b": 8.359, "c": 8.773, "alpha": 65.69, "beta": 87.26, "gamma": 75.2}, "sites": [["Li", "2i", 0.4401, 0.0949, 0.7636], ["Mn", "1a", 0, 0, 0], ["Mn", "2i", 0.1027, 0.7617, 0.7904], ["Mn", "2i", 0.369, 0.3874, 0.3468], ["P", "2i", 0.0979, 0.783, 0.4116], ["P", "2i", 0.3753, 0.3004, 0.9923], ["O", "2i", 0.1294, 0.9536, 0.2505], ["O", "2i", 0.195, 0.2027, 0.5562], ["O", "2i", 0.2342, 0.3241, 0.1467], ["O", "2i", 0.2387, 0.6136, 0.387], ["O", "2i", 0.2435, 0.7908, 0.5587], ["O", "2i", 0.2442, 0.1947, 0.9256], ["O", "2i", 0.3406, 0.8217, 0.9367], ["O", "2i", 0.3758, 0.4883, 0.8549]]}}, "values": {"formation_energy_eV_per_atom": -2.45, "energy_above_hull_meV_per_atom": 34, "band_gap_eV": 3.87, "gap_is_direct": true, "least_direct_gap_eV": 3.87, "density_g_per_cm3": 3.38, "volume_Å3_per_atom": 12.17, "magnetic_order": "ferrimagnetic", "kind_of_order_is_decided_in_this_method": false, "net_moment_μB_per_formula_unit": 5.0, "dimensions_of_bonding": 3, "is_polar": false, "nearest_neighbours_Å": {"P–O": 1.51, "Li–O": 1.98, "Mn–O": 1.98}, "neighbours": {"Li": "4 O at 1.98 to 2.28 Å [LiO₄, with angles of 86 to 122°]", "Mn1": "6 O (2 at 2.16, 2 at 2.18 and 2 at 2.21 Å) [MnO₆ octahedron, angles 80 to 100°]", "Mn2 and Mn3": "5 O at 1.98 to 2.24 Å [distorted MnO₅ trigonal bipyramid]", "P1 and P2": "4 O at 1.51 to 1.57 Å", "O1 and O7": "1 P at 1.56 to 1.57 Å, 2 Mn at 2.10 to 2.24 Å and 1 Li at 2.17 to 2.28 Å", "O2 and O6": "1 P at 1.53 to 1.54 Å, 1 Li at 1.98 to 2.00 Å and 1 Mn at 2.18 Å", "O3, O5 and O8": "1 P at 1.52 to 1.56 Å and 2 Mn at 2.03 to 2.21 Å", "O4": "1 P at 1.51 Å and 1 Mn at 1.98 Å (P–O–Mn 172°)"}, "shortest_distances_of_other_pairs_Å": {"Li–Mn": 3.04, "Mn–Mn": 3.1, "Li–Li": 3.79}, "lowest_mixture_of_other_formulas": [{"formula": "LiMnPO4", "space_group": "Pnma", "share_of_atoms": 0.518, "formation_energy_eV_per_atom": -2.533, "structure_is_from": "the Materials Project"}, {"formula": "Mn3(PO4)2", "space_group": "P2_1/c", "share_of_atoms": 0.481, "formation_energy_eV_per_atom": -2.431, "structure_is_from": "the Materials Project"}], "energy_above_that_mixture_meV_per_atom": 34}, "notes_on_the_results": {"notes": ["Through its 4 O, Li shares an edge with 1 Mn, and corners with 4 Mn and 4 P. Through its 6 O, Mn1 shares edges with 2 Li and 2 Mn, and corners with 2 Li and 6 P. Through its 5 O, Mn2 shares edges with 2 Mn, and corners with 2 Li, 1 Mn (Mn–O–Mn 110°) and 5 P. Through its 5 O, Mn3 shares an edge with 1 Mn, and corners with 1 Li, 1 Mn (Mn–O–Mn 110°) and 5 P. Through its 4 O, P1 shares corners with 2 Li and 6 Mn. Through its 4 O, P2 shares corners with 2 Li and 7 Mn.", "No other structure of this formula was found to lie lower.", "The magnetic order is undecided, since the lowest states are too close to rank with confidence.", "The gap depends on the order: in r²SCAN+U and on the same k-points, another state, with opposed spins and no net moment, has a gap that is 0.07 eV wider.", "Occupations of the d shells' natural orbitals, out of 1 for each spin, with U = 1.7 eV on Mn: Mn1, majority 1.00 × 3, 0.99 × 2 and minority 0.09, 0.08, 0.03, 0.02 × 2; Mn2, majority 1.00 × 2, 0.99 × 3 and minority 0.09, 0.07, 0.05, 0.03, 0.02; Mn3, majority 1.00 × 2, 0.99 × 3 and minority 0.08, 0.06, 0.04, 0.03, 0.02.", "The band gap is direct, at Γ. Both edges of the gap belong to the majority spin."]}, "run_times": {"relaxation_and_ground_state": ["The learned potential PET-OMat, first guess at the structure, which DFT may not use (27 atoms): 10 s on 4 vCPUs (AMD EPYC).", "r²SCAN+U single point, 48 runs (spin-polarised): from 9 s (27 atoms, 24 k-points, light settings) to 78 s (54 atoms, 70 k-points) on 16 vCPUs (Intel Xeon), summing to 15 min.", "r²SCAN+U relaxation, 3 runs (spin-polarised): from 27 s (27 atoms, 36 k-points, 5 steps) to 62 s (54 atoms, 16 k-points, 6 steps) on 16 vCPUs (Intel Xeon), summing to 2.0 min.", "r²SCAN+U single point with band energies, 2 runs (27 atoms, 140 k-points, spin-polarised): 40 s (bands at 7 k-points) and 2.0 min (bands at 149 k-points) on 16 vCPUs (Intel Xeon).", "Together these used 5.1 vCPU-hours."]}}